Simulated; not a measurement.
{"formula": "Ba2FeTaO6", "space_group": "Fm-3m", "property": "phonon spectrum", "method": {"name": "harmonic phonons by finite displacements in r²SCAN+U", "program": "The DFT code for the forces and phonopy 4.13 for the interpolation, with our own scripts for the force constants and sums", "known_error": "In our tests of r²SCAN on magnetic insulators, mostly with a U, the highest optical frequency at Γ, without any longitudinal shift, was typically 1% from the measured one and at worst 35% (17 crystals), and the entropy, which lacks the spins' part, up to 22% too low (4)."}, "notes": ["The force constants are from frozen waves at 4 distinct wavevectors, on a superlattice that is at least 11 Å across.", "Its magnetic state has less symmetry than its space group, as has any distortion that comes with it, which can split modes, and where it makes two kinds of one named point, the softer is listed.", "The LO–TO splitting is from Born charges and ε∞ found by perturbation theory with PBEsol+U, on the crystal as relaxed in PBEsol+U, with a U of 3.5 eV on Fe, so the longitudinal modes and the highest frequency are less sure than the rest.", "The sums over the modes are given whether or not the crystal survives to each temperature, and leave out anharmonicity, thermal expansion and the spins' part.", "An instability between the calculated wavevectors could be missed, as could a weak one to a uniform strain.", "The Debye temperature is that of a Debye spectrum with the same mean frequency, and can lie far from the usual one, which rests on the sound waves.", "The dispersion's lines are in the reciprocal axes of the conventional cell, and run from Γ up to the wave that doubles the primitive cell. A point with * is interpolated, which is least sure for the lowest branches, and can make a real mode imaginary. At ζ = 0 the longitudinal modes have their shift for that direction. The moments make some equivalent directions unlike. Each line is only one of those, and its indices don't say which.", "The values leave out spin–orbit coupling.", "The remaining notes are on the crystal's structure and ground state.", "In our tests on oxides, the gap in r²SCAN with a U missed measured ones by 0.5 eV on average, and was about as often too wide as too narrow.", "r²SCAN+U can choose the wrong magnetic order, or give one to a crystal that really has none."], "values": {"has_imaginary_modes": false, "highest_frequency_cm-1": 792, "optical_frequencies_at_gamma_cm-1": [126, 126, 126, 141, 141, 141, 153, 153, 153, 183, 183, 188, 271, 272, 272, 281, 281, 281, 415, 415, 415, 492, 492, 517, 517, 517, 792], "frequencies_at_zone_boundary_cm-1": {"L": [86, 86, 100, 103, 103, 110, 158, 158, 181, 198, 198, 215, 236, 252, 256, 256, 261, 261, 343, 343, 382, 382, 435, 454, 454, 456, 544, 544, 708, 766], "X": [94, 94, 101, 103, 103, 127, 128, 128, 150, 176, 206, 211, 213, 258, 259, 294, 294, 307, 357, 357, 359, 359, 434, 457, 491, 496, 496, 503, 694, 760]}, "dispersion_cm-1": {"(ζ, 0, 0)": {"ζ = 0": [0, 0, 0, 126, 126, 126, 141, 141, 143, 153, 153, 153, 183, 186, 271, 272, 272, 276, 281, 281, 415, 415, 415, 429, 492, 492, 517, 517, 652, 792], "ζ = 1/2*": [71, 71, 107, 113, 113, 114, 139, 139, 164, 165, 192, 194, 218, 220, 222, 283, 283, 290, 304, 304, 402, 402, 435, 436, 483, 500, 510, 510, 682, 780], "ζ = 1": [94, 94, 101, 103, 103, 127, 128, 128, 150, 176, 206, 211, 213, 258, 259, 294, 294, 307, 357, 357, 359, 359, 434, 457, 491, 496, 496, 503, 694, 760]}, "(ζ, ζ, 0)": {"ζ = 0": [0, 0, 0, 126, 126, 126, 141, 141, 143, 153, 153, 153, 183, 184, 271, 272, 272, 276, 281, 281, 415, 415, 415, 429, 492, 492, 517, 517, 652, 792], "ζ = 1/2*": [72, 88, 99, 107, 114, 121, 138, 158, 168, 198, 202, 208, 237, 242, 244, 255, 289, 302, 311, 329, 376, 395, 441, 446, 450, 497, 505, 542, 701, 768], "ζ = 1": [94, 94, 101, 103, 103, 127, 128, 128, 150, 176, 206, 211, 213, 258, 259, 294, 294, 307, 357, 357, 359, 359, 434, 457, 491, 496, 496, 503, 694, 760]}, "(ζ, ζ, ζ)": {"ζ = 0": [0, 0, 0, 126, 126, 126, 141, 141, 143, 153, 153, 153, 183, 187, 271, 272, 272, 276, 281, 281, 415, 415, 415, 429, 492, 492, 517, 517, 651, 792], "ζ = 1/4*": [55, 55, 104, 112, 118, 118, 142, 149, 149, 178, 179, 179, 218, 220, 261, 268, 273, 274, 300, 300, 406, 406, 425, 443, 471, 471, 533, 533, 675, 784], "ζ = 1/2": [86, 86, 100, 104, 104, 110, 158, 159, 181, 198, 198, 215, 236, 252, 256, 257, 262, 263, 343, 343, 382, 382, 435, 454, 455, 456, 544, 544, 709, 766]}}, "density_of_states": {"bin_width_cm-1": 40, "percent_of_modes": [0, 2, 16, 9, 7, 10, 9, 8, 5, 5, 4, 8, 5, 4, 0, 0, 0, 3, 1, 2]}, "mean_frequency_cm-1": 299, "mean_frequency_by_element_cm-1": {"Ba": 116, "Fe": 226, "Ta": 180, "O": 392}, "debye_temperature_of_the_mean_frequency_K": 574, "widest_gap_cm-1": 107, "branch_groups": [{"branches": 28, "range_cm-1": [0, 544], "kinetic_energy_percent": {"O": 57, "Ba": 21, "Fe": 11, "Ta": 11}}, {"branches": 1, "range_cm-1": [651, 711], "kinetic_energy_percent": {"O": 96}}, {"branches": 1, "range_cm-1": [753, 792], "kinetic_energy_percent": {"O": 99}}], "zero_point_energy_meV_per_atom": 55.6, "vibrational_free_energy_meV_per_atom": {"50 K": 55, "100 K": 54, "200 K": 42, "298 K": 23, "600 K": -76, "1000 K": -264}, "vibrational_entropy_J_per_K_mol_atoms": {"50 K": 1.5, "100 K": 6.1, "200 K": 15.4, "298 K": 23.0, "600 K": 38.6, "1000 K": 50.9}, "isochoric_heat_capacity_J_per_K_mol_atoms": {"50 K": 3.8, "100 K": 9.8, "200 K": 17.1, "298 K": 20.5, "600 K": 23.6, "1000 K": 24.4}, "isochoric_specific_heat_at_298_K_J_per_g_K": 0.337, "mean_on_site_force_constant_N_per_m": {"Ba": 125, "Fe": 191, "Ta": 455, "O": 170}, "rms_displacement_along_one_axis_at_298_K_Å": {"Ba": 0.071, "Fe": 0.066, "Ta": 0.052, "O": 0.079}, "rms_displacement_along_one_axis_at_0_K_Å": {"Ba": 0.034, "Fe": 0.039, "Ta": 0.026, "O": 0.057}}, "structure": {"cell": {"a": 8.119}, "sites": [["Ba", "8c", 0.25, 0.25, 0.25], ["Fe", "4a", 0, 0, 0], ["Ta", "4b", 0.5, 0.5, 0.5], ["O", "24e", 0.2538, 0, 0]], "relaxed_in": "r²SCAN+U (U = 2.5 eV on Fe)", "starting_structure": "a calculated one from the Materials Project"}, "ground_state": {"method": "r²SCAN+U", "program": "dft", "energy_above_hull_meV_per_atom": 0, "magnetic_order": "antiferromagnetic"}, "notes_on_the_results": {"notes": ["The optical frequencies at Γ are without the shift of the longitudinal modes, which takes none above the highest.", "The zone's boundary is listed only where a wave doubles the cell. The softest mode there has 66% of its kinetic energy on Ba and 27% on Ta, and moves the atoms mostly across the wavevector. Ba moves furthest.", "The forces are those of its calculated antiferromagnetic order at 0 K."]}, "run_times": {"this_property": ["r²SCAN+U single point (20 atoms, 64 k-points, spin-polarised): 23 s on 4 vCPUs (AMD EPYC).", "r²SCAN+U single point, 34 runs (spin-polarised): from 18 s (20 atoms, 64 k-points) to 51 s (40 atoms, 32 k-points) on 16 vCPUs (AMD EPYC), summing to 19 min.", "PBEsol+U single point, 2 runs (20 atoms, spin-polarised): 12 s (32 k-points) and 34 s (196 k-points) on 4 vCPUs.", "PBEsol+U relaxation (20 atoms, 32 k-points, spin-polarised, 5 steps): 19 s on 4 vCPUs (AMD EPYC).", "PBEsol+U single point with band energies, 2 runs (20 atoms, 196 k-points, spin-polarised): 10 s (bands at 8 k-points) and 16 s (bands at 46 k-points) on 16 vCPUs (AMD EPYC).", "PBEsol+U DFPT permittivity and Born charges with their ground state (20 atoms, 64 k-points, further k-points of its own for the field's response, spin-polarised): 59 s on 16 vCPUs (AMD EPYC).", "phonopy, phonon spectrum and thermal properties from given force constants (10 atoms): 5 s on 4 vCPUs (AMD EPYC).", "phonopy, phonon density of states from given force constants (10 atoms): 3 s on 4 vCPUs (AMD EPYC).", "phonopy, phonon dispersion from given force constants (10 atoms): 1 s on 4 vCPUs (AMD EPYC).", "Together these used 5.5 vCPU-hours."]}}